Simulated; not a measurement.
{"formula": "Li2ZrF6", "space_group": "P-31m", "property": "spin–orbit splittings at the band edges", "method": {"name": "r²SCAN with spin–orbit coupling", "program": "dft", "known_error": "In our tests on 11 semiconductors with no atom heavier than tellurium, r²SCAN's split-off energies were typically 5% under the measured ones (in Carrier and Wei, arXiv:cond-mat/0403409), while its gaps are usually too narrow, and its spin splittings have had only one test against measurement (Sakano et al., arXiv:1205.3005)."}, "notes": ["The bands, and so the gap, were made self-consistent with spin–orbit coupling, with no atom moved.", "The crystal has an inversion, which with time reversal keeps every level twofold, so no band's spins are split.", "The remaining notes are on the crystal's structure and ground state.", "The gap of a halide in r²SCAN is typically 25 to 35% too narrow, by our tests."], "caution": "Some of these results are doubtful; see the notes after them.", "structure": {"cell": {"a": 4.951, "c": 4.642}, "sites": [["Li", "2c", "1/3", "2/3", 0], ["Zr", "1b", 0, 0, 0.5], ["F", "6k", 0.3304, 0, 0.2431]], "relaxed_in": "r²SCAN", "starting_structure": "a measured one from the Crystallography Open Database"}, "values": {"r²SCAN_gap_without_the_coupling_eV": 7.5, "r²SCAN_gap_with_the_coupling_eV": 7.48, "valence_top_at": "Γ", "conduction_bottom_at": "M", "valence_spin_splitting_meV": 0, "valence_spin_splitting_coefficient_α_eV_Å": 0, "conduction_spin_splitting_meV": 0, "conduction_spin_splitting_coefficient_α_eV_Å": 0}, "ground_state": {"method": "r²SCAN", "program": "dft", "energy_above_hull_meV_per_atom": 0, "magnetic_order": "none"}, "notes_on_the_results": {"notes": ["Without the coupling, the valence edge at Γ has three levels within 69 meV. With it, the second pair of levels there lies 57 meV lower than the first, and the third 101 meV lower. The closest fit to one threefold level has a split-off energy of 56 meV. That doesn't count as a value, since without the coupling another level lies only 185 meV beyond them, and may be among those pairs.", "Without the coupling, the conduction edge at M has three levels within 219 meV. With it, the second pair of levels there lies 112 meV higher than the first, and the third 249 meV higher. The closest fit to one threefold level has a split-off energy of 105 meV, with the reverse of the coupling's sign in p orbitals. That doesn't count as a value, since unrelated levels can fit an energy so far under their spread by chance."]}, "run_times": {"this_property": ["r²SCAN+SOC single point with band energies (9 atoms, 5×5×5 k-mesh, with a search for the band edges over many further k-points): 5 s on 16 vCPUs (AMD EPYC)."]}}